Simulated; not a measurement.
{"reaction": "[Pb(C₆H₆O₇)(H₂O)₅] ⇌ [Pb(C₆H₅O₇)(H₂O)₂]⁻ + 3 H₂O + H⁺", "what": "Loss of a proton from Pb(II) with 1 × citrate, at a net charge of 0", "ligand": {"name": "citrate", "as_a_neutral_molecule": "C₆H₈O₇", "SMILES_without_its_movable_protons,_and_with_its_donors_numbered": "[O-:1]C(CC([O-:4])=[O:5])(CC([O-:6])=[O:7])C([O-:2])=[O:3]"}, "about": "An equilibrium in water at 25 °C and infinite dilution, of the sort that decides what wet etches, cleans and polishes dissolve and keep in solution. A complex here has one central atom, and is given in its lowest form found, with whatever number of bound waters that has. Ions and ligands are crossed to fill series, so many of these species would really precipitate, polymerise or react further, or form too slowly to be seen, and none of that is considered.", "series": ["Loss of a proton from M(II) with 1 × citrate, at a net charge of 0", "Loss of a proton from Pb(II) with 1 × L, at a net charge of 0", "Loss of a proton from Pb(II) with n × citrate, at a net charge of +3 − 3n", "Loss of a proton from Pb(II) with 1 × citrate, at a net charge of q"], "method": {"solvent": "There are two models of the water, both inside a continuum. The fuller one gives each solute 12 explicit outer waters, beyond any that are bound to its centre. The other has no outer waters. The continuum has no hydrogen bonds, and hydrates small or highly charged ions too weakly, so without outer waters a reaction that neutralises charge is often too favourable by many powers of ten.", "structures": "The learned potential OrbMol-v2, with a cheap continuum and corrections from DFT, searched the number of bound waters, the donors, the protons' places, the shape and the conformation. The lowest forms were then relaxed in B3LYP-D4 by PySCF, in C-PCM water with SMD's radii, with def2-SVP on H to F, def2-TZVP on heavier atoms (less the main groups' f functions), and diffuse functions on N, chalcogens and halogens. They were ranked by their free energy in ωB97M-V, the main method, less 8 kJ/mol for each bound water, which is our estimate of its gain from outer waters. The lowest was given outer waters, as were any close second and any likely form with one or two more bound waters, which may last only among outer ones. The lowest of those was then taken, by that method and the potential's vibrations, or by DFT's own where those were in doubt. It's used in every method. The model with no outer waters uses the form from which that cluster was begun, which needn't be its own lowest. Except under its clusters, a species is described below as it is with no outer waters.", "outer_waters": "The learned potential searched about 250 arrangements of the outer waters on that form, and B3LYP-D4 relaxed the whole of the likeliest cluster in which the solute keeps its protons and ligands. Its vibrations are from one-sided differences of DFT's forces, less the potential's estimate of their anharmonic error. A solute X has the chemical potential of X(H₂O)₁₂, less that of (H₂O)₁₂ at a twelfth of the liquid's concentration. One minimum so stands for the liquid's many arrangements. Bound waters may come off as it relaxes, which leaves more than 12 outer ones, and those further ones are subtracted at water's own chemical potential. The solute's conformation isn't searched again among the waters, so it may keep an inner hydrogen bond that they would really open. A free ligand, or an ion with only water's ligands, usually has the mean of two or three independent searches. Any CCSD(T) value with outer waters is ωB97M-V's, plus what CCSD(T) changes in the reaction without them, in which each proton is for this counted as H₃O⁺ less H₂O. There is none if a species has another form among the waters.", "free_energies": "All methods share the terms for nuclear motion: a rigid rotor with B3LYP-D4's unscaled harmonic vibrations, from differences of its forces, with Grimme's free-rotor entropy for modes under about 100 cm⁻¹. Small imaginary wavenumbers, which waters' nearly free turns often give, count as real. The terms include the spin's multiplicity and the symmetry number, which for a complex and its clusters is that of its donors on the nearest ideal polyhedron, halved if it's chiral and its ligand isn't. A linear complex has the whole molecule's, if that is larger. Other forms, conformers and orbital degeneracy aren't counted. Solutes are at 1 mol/L, and water is the pure liquid.", "energies": "Final energies are single points by PySCF, in the def2-TZVPD basis with density fitting, in SMD's continuum of water at 25 °C, with SMD18's radii for Br and I and at least 2 Å for each metal. Elements past Kr have def2's scalar-relativistic core potentials, and there is no other relativity, no spin–orbit coupling and no counterpoise correction. The second continuum is C-PCM, with 1.2 times the van der Waals radii (1.32 Å for H, and at least 2.4 Å for metals) and no surface tensions. The values in a vacuum are on the same structures. There most ions with two or more negative charges don't bind their last electrons, which only the basis holds in.", "water": "With outer waters, a water molecule's chemical potential is the step from (H₂O)₁₂ to (H₂O)₁₃, by the means of about 16 searches of each. Without them, it's that of one molecule in the continuum, at 55.34 mol/L.", "protons": "With outer waters, the proton's chemical potential is calculated, as the step from (H₂O)₁₂ to H⁺(H₂O)₁₂. Without them it isn't calculated: its hydration free energy is −1112.5 kJ/mol, which Tissandier and colleagues derived from measurements (as given by Kelly, Cramer and Truhlar, J. Phys. Chem. B 111, 408).", "properties": "Charges, spins and Wiberg's bond orders are of ωB97M-V's orbitals in SMD, in intrinsic atomic orbitals that are built on the free atoms' Hartree–Fock orbitals. The frontier levels are that calculation's too, where the lowest empty one is often a diffuse state, and the dipole is about the centre of mass.", "tests": "Of 464 species that were searched again with twice the starts, 13 came out over 14 kJ/mol lower with outer waters, which is 2.5 powers of ten in a constant, and 13 as much higher. The largest fall was 25 kJ/mol. Of 925 searches of outer waters on ions that had several, 1 ended over 25 kJ/mol above their middle one, or the lower of two. Such a stray is left out, but wouldn't be noticed in a complex with a ligand, which nearly always has only one. In 189 reactions with no outer waters, ωB97M-V/def2-QZVPPD was 2.9 kJ/mol from the main method on average (4.2% of their free energies' mean size). In 189 reactions with no outer waters, ωB97M-V by Psi4 was 0.9 kJ/mol from the main method on average (1.3% of their free energies' mean size).", "runs": "The runs below include those on rival forms, whose warnings needn't apply to the forms that are used."}, "results": [{"model": "with 12 outer waters", "equation": "[Pb(C₆H₆O₇)(H₂O)₅] ⇌ [Pb(C₆H₅O₇)(H₂O)₂]⁻ + 3 H₂O + H⁺", "known_error": "Against 183 pKa values of complexes and oxoacids that were measured, or follow from measured constants, ωB97M-V's values with 12 outer waters were 1.6 powers of ten off on average (26% of their mean size), with a mean error of −0.3. The other methods' average misses were: PBE0-D3(BJ) 2.2, r²SCAN-D4 2.6, CCSD(T) 2.1 (on 81). Between like-charged cases that differ only in the ion or the ligand, the 1548 changes were off by 55% of their measured mean size, and 90% of the 1221 of a power of ten or more had the right sign. Within one oxidation state, the 563 changes were off by 80% of their measured mean size, and 85% of the 362 of a power of ten or more had the right sign. The check of ωB97M-V, whose marks were 2 powers of ten, 50% and 85%, was missed. For the 50 with this case's charges, the mean error was −1.0, with a standard deviation of 2.2. For the 4 with this ion, the mean error was −1.1. For the 13 with this ligand, the mean error was −0.9, with a standard deviation of 1.4.", "scatter": "Independent searches of one solute's outer waters scatter by about 6 kJ/mol, which here is a standard deviation of about 1.4 in the value.", "pKa": {"ωB97M-V": 3.1, "PBE0-D3(BJ)": 1.4, "r²SCAN-D4": 1.9}, "agreement": "The 3 methods agree in sign, and span 1.7, or 55% of ωB97M-V's value. They share the structures and the model of the water, whose errors aren't in that spread."}, {"model": "with no outer waters", "equation": "[Pb(C₆H₆O₇)(H₂O)₅] ⇌ [Pb(C₆H₅O₇)(H₂O)₂]⁻ + 3 H₂O + H⁺", "known_error": "Against 184 pKa values of complexes and oxoacids that were measured, or follow from measured constants, ωB97M-V's values with no outer waters were 3.7 powers of ten off on average (61% of their mean size), with a mean error of −1.6. The other methods' average misses were: PBE0-D3(BJ) 3.7, r²SCAN-D4 3.6, LC-ωPBE-D3(BJ) 3.8, CCSD(T) 4.3 (on 98). Between like-charged cases that differ only in the ion or the ligand, the 1583 changes were off by 91% of their measured mean size, and 87% of the 1256 of a power of ten or more had the right sign. Within one oxidation state, the 564 changes were off by 118% of their measured mean size, and 85% of the 363 of a power of ten or more had the right sign. The check of ωB97M-V, whose marks were 2 powers of ten, 50% and 85%, was missed. For the 51 with this case's charges, the mean error was −1.4, with a standard deviation of 3.9. For the 4 with this ion, the mean error was −1.7. For the 13 with this ligand, the mean error was −1.4, with a standard deviation of 2.1.", "pKa": {"ωB97M-V": -2.0, "PBE0-D3(BJ)": 1.4, "r²SCAN-D4": 1.4, "LC-ωPBE-D3(BJ)": -1.2}, "agreement": "The 4 methods differ in sign, and span 3.4, or 170% of ωB97M-V's value. They share the structures and the model of the water, whose errors aren't in that spread.", "in_another_continuum": {"ωB97M-V in C-PCM": 1.0}}], "free_energy's_parts_kJ_per_mol": {"ωB97M-V energy in a vacuum": 1491.6, "ωB97M-V SMD solvation": -240.0, "the protons' cited hydration": -1112.5, "B3LYP-D4 nuclear motion, with spin and symmetry": -150.4, "total with no outer waters": -11.3, "ωB97M-V change to the model with outer waters": 28.8, "total with 12 outer waters": 17.5}, "species": [{"species": "[Pb(C₆H₆O₇)(H₂O)₅]", "spin": "singlet", "coordination_number": 6, "shape": "distorted pentagonal pyramidal", "bonds_to_the_centre": [{"donor": "carboxyl O (like atom 4) of C₆H₆O₇", "B3LYP-D4_lengths_Å": [2.357], "ωB97M-V_bond_orders": [0.36]}, {"donor": "H₂O", "B3LYP-D4_lengths_Å": [2.643, 2.681, 2.711, 2.752, 2.763], "ωB97M-V_bond_orders": [0.2, 0.18, 0.17, 0.16, 0.15]}], "ωB97M-V_charges_e": {"Pb": 1.29, "C₆H₆O₇": -1.53, "H₂O, on average": 0.05}, "the_ligands'_movable_protons_are_on": {"alcohol O": 1, "carboxyl O (like atom 4)": 1}, "most_positive_proton": {"on": "O", "ωB97M-V_charge_e": 0.419, "B3LYP-D4_bond_length_Å": 0.97}, "ωB97M-V_levels_eV": {"highest filled": -10.052, "lowest empty": 0.625}, "ωB97M-V_dipole_D": 25.1, "ωB97M-V_SMD_solvation_energy_kJ_per_mol": -244.7, "B3LYP-D4_zero_point_energy_kJ_per_mol": 656.5, "symmetry_number": 5, "searched": {"relaxations by the learned potential": 308, "constitutions ranked by DFT": 32, "forms that DFT began to relax": 9}, "other_forms": [{"form": "[Pb(C₆H₆O₇)(H₂O)₃]", "spin": "singlet", "shape": "square pyramidal", "donors": {"alcohol OH of C₆H₆O₇": 1, "carboxyl O (like atom 2) of C₆H₆O₇": 1, "H₂O": 3}, "the_ligands'_movable_protons_are_on": {"alcohol O, bound to the centre": 1, "carboxyl O (like atom 4)": 1}, "free_energy_above_it_with_no_outer_waters_kJ_per_mol": {"ωB97M-V": -9.7, "PBE0-D3(BJ)": -7.6, "r²SCAN-D4": -1.1, "LC-ωPBE-D3(BJ)": -17.4}}, {"form": "[Pb(C₆H₆O₇)]", "spin": "singlet", "shape": "trigonal pyramidal", "donors": {"alcohol OH of C₆H₆O₇": 1, "carboxyl O (like atom 4) of C₆H₆O₇": 1, "carboxyl O (like atom 2) of C₆H₆O₇": 1}, "the_ligands'_movable_protons_are_on": {"alcohol O, bound to the centre": 1, "carboxyl O (like atom 4)": 1}, "free_energy_above_it_with_no_outer_waters_kJ_per_mol": {"ωB97M-V": -24.9, "PBE0-D3(BJ)": -24.1, "r²SCAN-D4": -8.1, "LC-ωPBE-D3(BJ)": -43.1}}], "B3LYP-D4_harmonic_wavenumbers_cm⁻¹": "21 29 40 55 60 61 70 80 84 99 107 113 119 121 127 132 145 154 167 171 186 196 208 229 259 261 268 280 286 299 314 338 349 368 372 373 401 407 420 442 444 451 520 538 591 609 618 660 686 700 713 716 736 822 845 857 898 921 944 976 1032 1068 1099 1140 1212 1256 1309 1331 1339 1354 1385 1406 1442 1451 1502 1554 1564 1579 1588 1598 1608 1611 1733 2667 3053 3072 3121 3134 3376 3394 3412 3605 3619 3626 3805 3808 3810 3815 3818", "B3LYP-D4_atoms_Å": "Pb 0.000 0.000 0.000; O -0.685 0.877 -5.256; C -1.824 0.261 -4.666; C -2.809 -0.074 -5.821; C -4.238 -0.489 -5.503; O -4.461 -1.289 -4.476; O -5.170 -0.128 -6.211; C -2.468 1.253 -3.685; C -1.706 1.517 -2.397; O -0.752 0.723 -2.113; O -2.085 2.460 -1.656; C -1.355 -1.047 -3.975; O -2.231 -1.715 -3.341; O -0.161 -1.386 -4.125; H -2.873 0.812 -6.466; H -2.376 -0.886 -6.431; H -2.637 2.206 -4.208; H -3.461 0.899 -3.365; O 2.333 1.011 -1.080; O -2.493 0.743 0.651; O 1.393 -1.451 -1.879; O -1.590 -2.000 -0.677; O -0.116 2.696 0.267; H 0.049 0.246 -5.117; H -3.605 -1.493 -3.950; H 2.413 0.147 -1.532; H 3.058 1.029 -0.436; H -2.484 1.180 1.517; H -2.631 1.466 0.008; H 1.579 -2.360 -1.598; H 0.835 -1.527 -2.691; H -1.818 -1.952 -1.638; H -1.094 -2.828 -0.581; H -0.818 2.792 -0.424; H 0.683 3.076 -0.130", "forms_compared_with_outer_waters": {"about": "Each is from its own search, and as DFT left it. Their free energies are by ωB97M-V and the learned potential's vibrations, and are unsure by about 10 kJ/mol. ", "forms": [{"form": "[Pb(C₆H₆O₇)(H₂O)₅]", "spin": "singlet", "shape": "pentagonal pyramidal", "donors": {"carboxyl O (like atom 4) of C₆H₆O₇": 1, "H₂O": 5}, "the_ligands'_movable_protons_are_on": {"alcohol O": 1, "carboxyl O (like atom 4)": 1}, "free_energy_kJ_per_mol": 0}, {"form": "[Pb(C₆H₆O₇)(H₂O)]", "spin": "singlet", "shape": "seesaw", "donors": {"alcohol OH of C₆H₆O₇": 1, "carboxyl O (like atom 4) of C₆H₆O₇": 1, "carboxyl O (like atom 2) of C₆H₆O₇": 1, "H₂O": 1}, "the_ligands'_movable_protons_are_on": {"alcohol O, bound to the centre": 1, "carboxyl O (like atom 4)": 1}, "free_energy_kJ_per_mol": 13}, {"form": "[Pb(C₆H₆O₇)(H₂O)₄]", "spin": "singlet", "shape": "square pyramidal", "donors": {"carboxyl O (like atom 4) of C₆H₆O₇": 1, "H₂O": 4}, "the_ligands'_movable_protons_are_on": {"alcohol O": 1, "carboxyl O (like atom 4)": 1}, "free_energy_kJ_per_mol": 16}]}, "its_clusters_with_outer_waters": [{"hydrogen_bonds_given_to_the_outer_waters": 5, "hydrogen_bonds_taken_from_them": 8, "ωB97M-V_charge_on_them_e": -0.14, "B3LYP-D4_bonds_to_the_centre_Å": {"carboxyl O (like atom 4) of C₆H₆O₇": [2.411], "H₂O": [2.653, 2.709, 2.713, 2.716, 2.733]}, "ωB97M-V_chemical_potential_less_that_with_no_outer_waters_kJ_per_mol": -10.6}], "the_first_cluster's_B3LYP-D4_atoms_Å": "Pb 0.000 0.000 0.000; O 0.015 1.296 -5.334; C -1.224 0.800 -4.841; C -2.155 0.647 -6.077; C -3.647 0.434 -5.887; O -4.069 -0.378 -4.943; O -4.455 0.977 -6.637; C -1.805 1.823 -3.854; C -1.070 1.982 -2.535; O -0.316 1.044 -2.150; O -1.293 3.032 -1.864; C -0.979 -0.578 -4.178; O -2.006 -1.167 -3.706; O 0.174 -1.054 -4.179; H -2.040 1.555 -6.682; H -1.794 -0.198 -6.689; H -1.873 2.799 -4.355; H -2.834 1.545 -3.574; O 2.597 0.033 -0.540; O -1.801 1.934 0.616; O 0.592 -2.130 -1.578; O -2.363 -0.992 -0.878; O 1.161 3.703 -0.789; H 0.676 0.589 -5.213; H -3.290 -0.735 -4.381; H 2.931 -0.878 -0.367; H 3.233 0.672 -0.129; H -1.345 2.425 1.318; H -1.673 2.480 -0.194; H -0.140 -2.756 -1.362; H 0.461 -1.873 -2.517; H -2.294 -0.923 -1.853; H -2.230 -1.950 -0.717; H 0.242 3.489 -1.074; H 1.718 3.341 -1.527; O 1.140 2.074 1.367; H 2.046 1.799 1.572; H 1.235 2.712 0.613; O 2.997 -2.683 -0.426; H 2.154 -2.630 -0.940; H 3.659 -3.011 -1.053; O 4.027 6.429 -0.978; H 4.150 6.704 -0.057; H 3.052 6.469 -1.126; O 4.428 1.803 0.434; H 4.520 2.573 -0.189; H 4.328 2.196 1.314; O 2.599 2.863 -2.953; H 2.098 3.281 -3.697; H 2.590 1.892 -3.137; O -0.681 5.366 -3.320; H -0.040 5.807 -2.723; H -1.012 4.604 -2.796; O 4.702 3.754 -1.441; H 4.484 4.690 -1.221; H 3.990 3.474 -2.064; O -1.585 -3.686 -0.939; H -1.886 -3.936 -1.850; H -1.561 -4.502 -0.418; O -2.202 -3.896 -3.560; H -3.118 -4.097 -3.805; H -2.117 -2.916 -3.661; O 2.653 0.129 -3.266; H 2.634 0.044 -2.282; H 1.802 -0.247 -3.563; O 1.281 6.316 -1.426; H 1.222 5.379 -1.095; H 0.816 6.853 -0.765; O 1.031 3.883 -4.945; H 0.386 4.418 -4.423; H 0.586 3.023 -5.108; O -7.175 0.401 -6.355; H -6.209 0.576 -6.419; H -7.256 -0.247 -5.639"}, {"species": "[Pb(C₆H₅O₇)(H₂O)₂]⁻", "spin": "singlet", "coordination_number": 5, "shape": "irregular, and nearest to square pyramidal", "bonds_to_the_centre": [{"donor": "carboxyl O (like atom 2) of C₆H₅O₇", "B3LYP-D4_lengths_Å": [2.364], "ωB97M-V_bond_orders": [0.34]}, {"donor": "carboxyl O (like atom 4) of C₆H₅O₇", "B3LYP-D4_lengths_Å": [2.458], "ωB97M-V_bond_orders": [0.29]}, {"donor": "alcohol OH of C₆H₅O₇", "B3LYP-D4_lengths_Å": [2.47], "ωB97M-V_bond_orders": [0.24]}, {"donor": "H₂O", "B3LYP-D4_lengths_Å": [2.686, 2.77], "ωB97M-V_bond_orders": [0.18, 0.16]}], "ωB97M-V_charges_e": {"Pb": 1.29, "C₆H₅O₇": -2.42, "H₂O, on average": 0.07}, "the_ligands'_movable_protons_are_on": {"alcohol O, bound to the centre": 1}, "most_positive_proton": {"on": "O", "ωB97M-V_charge_e": 0.421, "B3LYP-D4_bond_length_Å": 0.971}, "ωB97M-V_levels_eV": {"highest filled": -9.603, "lowest empty": 0.789}, "ωB97M-V_dipole_D": 22.29, "ωB97M-V_SMD_solvation_energy_kJ_per_mol": -392.3, "B3LYP-D4_zero_point_energy_kJ_per_mol": 430.6, "symmetry_number": 0.5, "searched": {"relaxations by the learned potential": 308, "constitutions ranked by DFT": 32, "forms that DFT began to relax": 9}, "other_forms": [{"form": "[Pb(C₆H₅O₇)(H₂O)]⁻", "spin": "singlet", "shape": "seesaw", "donors": {"alcohol OH of C₆H₅O₇": 1, "carboxyl O (like atom 4) of C₆H₅O₇": 1, "carboxyl O (like atom 2) of C₆H₅O₇": 1, "H₂O": 1}, "the_ligands'_movable_protons_are_on": {"alcohol O, bound to the centre": 1}, "free_energy_above_it_with_no_outer_waters_kJ_per_mol": {"ωB97M-V": -3.1, "PBE0-D3(BJ)": -4.9, "r²SCAN-D4": -1.3, "LC-ωPBE-D3(BJ)": -6.6}}, {"form": "[Pb(C₆H₅O₇)]⁻", "spin": "singlet", "shape": "trigonal pyramidal", "donors": {"alcohol OH of C₆H₅O₇": 1, "carboxyl O (like atom 4) of C₆H₅O₇": 1, "carboxyl O (like atom 2) of C₆H₅O₇": 1}, "the_ligands'_movable_protons_are_on": {"alcohol O, bound to the centre": 1}, "free_energy_above_it_with_no_outer_waters_kJ_per_mol": {"ωB97M-V": -5.7, "PBE0-D3(BJ)": -9.7, "r²SCAN-D4": -1.8, "LC-ωPBE-D3(BJ)": -14.1}}], "B3LYP-D4_harmonic_wavenumbers_cm⁻¹": "32 39 48 56 64 68 85 98 99 114 134 145 154 168 188 210 243 258 265 309 320 323 367 368 389 411 430 528 555 575 615 625 677 712 749 830 842 894 909 948 951 990 1072 1090 1166 1194 1274 1303 1317 1375 1386 1400 1416 1418 1474 1568 1570 1585 1612 1620 3016 3056 3061 3120 3156 3555 3751 3813 3830", "B3LYP-D4_atoms_Å": "Pb 0.000 0.000 0.000; O 2.438 -0.359 -0.162; C 2.949 0.081 -1.429; C 2.875 -1.100 -2.400; C 1.500 -1.730 -2.657; O 1.456 -2.641 -3.513; O 0.471 -1.328 -2.014; C 4.407 0.535 -1.218; C 4.563 1.615 -0.137; O 5.408 2.520 -0.297; O 3.821 1.497 0.902; C 2.122 1.281 -1.993; O 1.033 1.597 -1.404; O 2.566 1.868 -2.994; H 3.528 -1.902 -2.017; H 3.290 -0.800 -3.373; H 4.837 0.885 -2.163; H 4.990 -0.341 -0.887; O 1.100 1.970 1.608; O -1.879 0.968 -1.657; H 2.874 0.256 0.505; H 1.054 1.740 2.549; H 2.057 1.955 1.393; H -2.384 0.240 -2.055; H -1.369 1.344 -2.393", "forms_compared_with_outer_waters": {"about": "Each is from its own search, and as DFT left it. Their free energies are by ωB97M-V and the learned potential's vibrations, and are unsure by about 10 kJ/mol. ", "forms": [{"form": "[Pb(C₆H₅O₇)(H₂O)₂]⁻", "spin": "singlet", "shape": "square pyramidal", "donors": {"alcohol OH of C₆H₅O₇": 1, "carboxyl O (like atom 4) of C₆H₅O₇": 1, "carboxyl O (like atom 2) of C₆H₅O₇": 1, "H₂O": 2}, "the_ligands'_movable_protons_are_on": {"alcohol O, bound to the centre": 1}, "free_energy_kJ_per_mol": 0}, {"form": "[Pb(C₆H₅O₇)(H₂O)₃]⁻", "spin": "singlet", "shape": "octahedral", "donors": {"alcohol OH of C₆H₅O₇": 1, "carboxyl O (like atom 4) of C₆H₅O₇": 1, "carboxyl O (like atom 2) of C₆H₅O₇": 1, "H₂O": 3}, "the_ligands'_movable_protons_are_on": {"alcohol O, bound to the centre": 1}, "free_energy_kJ_per_mol": 8}]}, "its_clusters_with_outer_waters": [{"hydrogen_bonds_given_to_the_outer_waters": 4, "hydrogen_bonds_taken_from_them": 9, "ωB97M-V_charge_on_them_e": -0.32, "B3LYP-D4_bonds_to_the_centre_Å": {"carboxyl O (like atom 2) of C₆H₅O₇": [2.358], "carboxyl O (like atom 4) of C₆H₅O₇": [2.609], "alcohol OH of C₆H₅O₇": [2.632], "H₂O": [2.529, 2.587]}, "ωB97M-V_chemical_potential_less_that_with_no_outer_waters_kJ_per_mol": -16.0}], "the_first_cluster's_B3LYP-D4_atoms_Å": "Pb 0.000 0.000 0.000; O 2.609 -0.293 -0.188; C 3.105 0.290 -1.397; C 3.105 -0.776 -2.495; C 1.772 -1.414 -2.874; O 1.804 -2.242 -3.824; O 0.708 -1.107 -2.254; C 4.547 0.788 -1.153; C 4.649 1.779 0.004; O 5.402 2.782 -0.108; O 3.951 1.526 1.038; C 2.207 1.492 -1.815; O 1.139 1.703 -1.169; O 2.587 2.209 -2.770; H 3.781 -1.591 -2.191; H 3.532 -0.347 -3.414; H 4.959 1.225 -2.069; H 5.163 -0.089 -0.891; O -0.660 2.169 1.245; O -1.868 0.864 -1.469; H 2.987 0.274 0.545; H -0.205 2.200 2.122; H -0.324 2.974 0.785; H -1.992 0.153 -2.141; H -1.656 1.687 -1.984; O -1.417 3.094 -2.967; H -2.141 3.732 -2.888; H -0.589 3.621 -2.815; O 4.804 3.976 -2.591; H 5.157 3.635 -1.742; H 4.043 3.382 -2.753; O -0.410 -2.414 -5.425; H 0.381 -2.424 -4.830; H -1.101 -2.027 -4.851; O 2.317 -3.045 0.217; H 1.818 -3.343 -0.558; H 2.463 -2.088 0.057; O -1.802 -1.319 -3.178; H -2.263 -2.061 -2.759; H -0.862 -1.376 -2.853; O 0.825 2.438 3.555; H 0.410 3.011 4.218; H 1.506 3.002 3.116; O 0.593 4.474 0.250; H 0.224 5.295 0.610; H 1.380 4.268 0.820; O 0.645 -0.892 -7.431; H 0.166 -1.385 -6.716; H 0.399 0.037 -7.303; O 2.615 3.722 1.907; H 3.380 4.339 1.959; H 3.047 2.887 1.594; O 3.129 -1.472 -6.174; H 2.326 -1.220 -6.679; H 2.769 -1.764 -5.308; O 5.092 4.933 1.558; H 5.267 4.130 1.002; H 5.708 4.862 2.302; O 0.923 4.463 -2.530; H 0.870 4.525 -1.549; H 1.534 3.706 -2.686"}], "run_times": ["a search by a learned potential (OrbMol-v2, with a cheap continuum), with single points and forces by B3LYP-D4 in C-PCM water in PySCF, 2 runs (37 to 38 atoms): 1,121 to 1,520 s each on 16 vCPUs (AMD EPYC).", "relaxation of the likeliest forms by B3LYP-D4 in C-PCM water, in PySCF, 2 runs (35 to 37 atoms): 1,231 to 2,084 s each on 16 vCPUs (AMD EPYC).", "a search by a learned potential (OrbMol-v2, with a cheap continuum), with single points by B3LYP-D4 in C-PCM water in PySCF (3 atoms): 18 s on 8 vCPUs (AMD EPYC).", "relaxation of the likeliest forms by B3LYP-D4 in C-PCM water, in PySCF (3 atoms): 17 s on 4 vCPUs (AMD EPYC).", "vibrations by B3LYP-D4 in C-PCM water, in PySCF (3 atoms): 5 s on 4 vCPUs (AMD EPYC).", "def2-TZVPD single points in PySCF, in four functionals in SMD water, and in ωB97M-V also in C-PCM and a vacuum, 3 runs (3 to 20 atoms): 11 to 1,063 s each on 4 vCPUs (AMD EPYC, Intel Xeon).", "def2-TZVPD single points in PySCF, in four functionals in SMD water, and in ωB97M-V also in C-PCM and a vacuum (35 atoms): 993 s on 16 vCPUs (AMD EPYC).", "def2-TZVPD single points in PySCF, in four functionals in SMD water, and in ωB97M-V also in C-PCM and a vacuum, 5 runs (22 to 32 atoms): 633 to 1,307 s each on 8 vCPUs (AMD EPYC, Intel Xeon).", "vibrations by B3LYP-D4 in C-PCM water, in PySCF, 5 runs (19 to 29 atoms): 577 to 1,545 s each on 16 vCPUs (AMD EPYC, Intel Xeon).", "vibrations by B3LYP-D4 in C-PCM water, in PySCF (35 atoms): 1,737 s on 32 vCPUs (AMD EPYC).", "a search for forms with more bound waters by a learned potential (OrbMol-v2, with a cheap continuum), with single points by B3LYP-D4 in C-PCM water in PySCF (38 atoms): 147 s on 16 vCPUs (AMD EPYC).", "a search of outer waters by a learned potential (OrbMol-v2, with a cheap continuum), 6 runs (56 to 74 atoms): 1,221 to 2,295 s each on 32 vCPUs (AMD EPYC, Intel Xeon).", "relaxation with outer waters by B3LYP-D4 in C-PCM water, in PySCF, 5 runs (58 to 74 atoms): 1,020 to 2,803 s each on 32 vCPUs (AMD EPYC, Intel Xeon).", "def2-TZVPD single points in PySCF, in three functionals in SMD water, 3 runs (67 to 74 atoms): 1,366 to 1,996 s each on 60 vCPUs (AMD EPYC, Intel Xeon).", "relaxation with outer waters by B3LYP-D4 in C-PCM water, in PySCF (56 atoms): 2,568 s on 16 vCPUs (AMD EPYC).", "def2-TZVPD single points in PySCF, in three functionals in SMD water, 3 runs (56 to 61 atoms): 1,414 to 1,577 s each on 32 vCPUs (AMD EPYC).", "vibrations with outer waters by B3LYP-D4 in C-PCM water, in PySCF, 10 runs (61 to 74 atoms): 2,427 to 7,734 s each on 32 vCPUs (AMD EPYC, Intel Xeon).", "a search for forms with more bound waters by a learned potential (OrbMol-v2, with a cheap continuum), with single points by B3LYP-D4 in C-PCM water in PySCF (31 atoms): 172 s on 8 vCPUs (Intel Xeon)."]}